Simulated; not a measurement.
{"formula": "Rb7Au4Br", "space_group": "Cm", "property": "Bader charges", "method": {"name": "r²SCAN, with Bader's analysis of the density", "program": "our DFT code", "known_error": "In our tests on over 100 crystals, our DFT code's and VASP's mean charges of an element differed by 0.01 e in the median, and by about 0.3 e at most, in perchlorates, where our DFT code's match a calculation with all the electrons."}, "notes": ["Sites are numbered by element in the order of the structure's list, and are given only where an element's atoms differ by 0.05 e or more.", "A Bader charge is not an oxidation state: in a salt it's usually smaller, and in an alloy it also counts how the atoms share the space.", "Our own script averages the atoms' charges, and gives any maximum of the density on a bond between two like atoms of a non-metal or metalloid to those atoms.", "Electrons between the atoms, as in an electride, count as an atom's unless the density has a maximum there.", "The values leave out spin–orbit coupling."], "values": {"mean_charges_e": {"Rb": 0.73, "Au": -1.05, "Br": -0.88}, "charges_of_unlike_sites_e": {"Rb1": 0.74, "Rb2": 0.7, "Rb3": 0.77, "Rb4": 0.7, "Rb5": 0.78, "Rb6": 0.73, "Rb7": 0.67, "Au1": -1.05, "Au2": -1.1, "Au3": -1.0, "Au4": -1.06}, "mean_basin_volumes_Å3": {"Rb": 35.0, "Au": 59.5, "Br": 51.5}}, "structure": {"cell": {"a": 16.513, "b": 4.7, "c": 14.515, "beta": 105.9}, "sites": [["Rb", "2a", 0, 0, 0], ["Rb", "2a", 0.0599, 0, 0.2981], ["Rb", "2a", 0.2608, 0, 0.8882], ["Rb", "2a", 0.3753, 0, 0.3994], ["Rb", "2a", 0.4757, 0, 0.7031], ["Rb", "2a", 0.6833, 0, 0.5785], ["Rb", "2a", 0.761, 0, 0.1459], ["Au", "2a", 0.0213, 0, 0.5341], ["Au", "2a", 0.4149, 0, 0.1368], ["Au", "2a", 0.6212, 0, 0.9226], ["Au", "2a", 0.7179, 0, 0.3617], ["Br", "2a", 0.8537, 0, 0.7767]], "relaxed_in": "r²SCAN", "starting_structure": "a calculated one from the Alexandria database"}, "ground_state": {"method": "r²SCAN", "program": "our DFT code", "energy_above_hull_meV_per_atom": 65, "magnetic_order": "none"}, "run_times": {"this_property": ["Our DFT code, r²SCAN single point with Bader charges (12 atoms, 192 k-points): 56 s on 16 vCPUs (Intel Xeon)."]}}